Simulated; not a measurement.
{"formula": "Sc8Pd2Pt", "space_group": "C2/m", "property": "Bader charges", "method": {"name": "r²SCAN, with Bader's analysis of the density", "program": "our DFT code", "known_error": "In our tests on over 100 crystals, our DFT code's and VASP's mean charges of an element differed by 0.01 e in the median, and by about 0.3 e at most, in perchlorates, where our DFT code's match a calculation with all the electrons."}, "notes": ["Sites are numbered by element in the order of the structure's list, and are given only where an element's atoms differ by 0.05 e or more.", "A Bader charge is not an oxidation state: in a salt it's usually smaller, and in an alloy it also counts how the atoms share the space.", "Our own script averages the atoms' charges, and gives any maximum of the density on a bond between two like atoms of a non-metal or metalloid to those atoms.", "Electrons between the atoms, as in an electride, count as an atom's unless the density has a maximum there.", "The values leave out spin–orbit coupling."], "caution": "The crystal's structure or ground state is in some doubt; see the notes after the results.", "structure": {"cell": {"a": 15.988, "b": 4.769, "c": 6.383, "beta": 108.53}, "sites": [["Sc", "4i", 0.0945, 0, 0.4492], ["Sc", "4i", 0.1673, 0, 0.9667], ["Sc", "4i", 0.302, 0, 0.6971], ["Sc", "4i", 0.4706, 0, 0.217], ["Pd", "4i", 0.3168, 0, 0.2992], ["Pt", "2a", 0, 0, 0]], "relaxed_in": "r²SCAN", "starting_structure": "a calculated one from the Alexandria database"}, "values": {"mean_charges_e": {"Sc": 1.28, "Pd": -3.28, "Pt": -3.67}, "charges_of_unlike_sites_e": {"Sc1": 1.12, "Sc2": 1.4, "Sc3": 1.28, "Sc4": 1.32}, "mean_basin_volumes_Å3": {"Sc": 14.1, "Pd": 37.9, "Pt": 42.6}}, "ground_state": {"method": "r²SCAN", "program": "our DFT code", "energy_above_hull_meV_per_atom": 27, "magnetic_order": "ferromagnetic", "kind_of_order_is_decided_in_this_method": false}, "notes_on_the_results": {"notes": ["The remaining notes are on the crystal's structure and ground state.", "The magnetic order is undecided, since the lowest states are too close to rank with confidence. DFT often gives a metal weak moments that the real one lacks, so this one's may not be real."]}, "run_times": {"this_property": ["Our DFT code, r²SCAN single point with Bader charges (11 atoms, 432 k-points, spin-polarised): 66 s on 16 vCPUs (AMD EPYC)."]}}